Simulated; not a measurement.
{"formula": "Ca2CoRu3B4", "space_group": "P-4m2", "property": "Mössbauer parameters", "of": {"nucleus": "99Ru"}, "method": {"name": "r²SCAN", "program": "dft", "known_error": "In our tests its isomer shifts missed 11 measured ones by 0.06 mm/s on average, of a range of 1.9."}, "notes": ["The parameters are for atoms at rest. Velocities are for the γ ray of 89.4 keV. The coupling is eQVzz, for the excited level's tabulated quadrupole moment Q of +231 mb (Stone, IAEA, INDC(NDS)-0833, 2021). A site's number counts its element's sites in the structure's order.", "The isomer shift is against Ru metal, from the density at the nucleus by a straight line that is fitted to the measured shifts of 11 sites. Four of those are complex ions, which we calculated in salts of our own choice. We haven't compared this nucleus's calculated couplings with measured ones.", "The remaining notes are on the crystal's structure and ground state.", "r²SCAN puts the magnetic metals Cr, Fe and Co too low in energy beside many of their compounds, so one that has been made can seem unstable, most of all where that element is among its competing phases."], "values": {"sites": {"Ru1": {"isomer_shift_mm_per_s": -0.01, "quadrupole_coupling_mm_per_s": 0.88, "Vzz_1e21_V_per_m2": 11.4, "asymmetry": 0, "Vzz_axis": "along c"}, "Ru2": {"isomer_shift_mm_per_s": -0.03, "quadrupole_coupling_mm_per_s": 1.42, "Vzz_1e21_V_per_m2": 18.3, "asymmetry": 0, "Vzz_axis": "along c"}, "Ru3": {"isomer_shift_mm_per_s": -0.03, "quadrupole_coupling_mm_per_s": 1.41, "Vzz_1e21_V_per_m2": 18.2, "asymmetry": 0, "Vzz_axis": "along c"}}, "mean_isomer_shift_mm_per_s": -0.02}, "structure": {"cell": {"a": 3.892, "c": 9.791}, "sites": [["Ca", "2g", 0, 0.5, 0.2453], ["Co", "1a", 0, 0, 0], ["Ru", "1b", 0.5, 0.5, 0], ["Ru", "1c", 0.5, 0.5, 0.5], ["Ru", "1d", 0, 0, 0.5], ["B", "2g", 0, 0.5, 0.5699], ["B", "2g", 0, 0.5, 0.936]], "relaxed_in": "r²SCAN", "starting_structure": "a calculated one, made by putting other elements into a structure from the Materials Project or the Crystallography Open Database and relaxing it with the learned potential PET-OMat"}, "ground_state": {"method": "r²SCAN", "program": "dft", "energy_above_hull_meV_per_atom": 27, "magnetic_order": "none"}, "notes_on_the_results": {"notes": ["By Löwdin's projections, Ru1's d orbitals hold 7.32 electrons, and dxy + dx²−y² − (dxz + dyz)/2 − dz² is −0.38, with z along the axis of Vzz; Ru2's d orbitals hold 7.31 electrons, and dxy + dx²−y² − (dxz + dyz)/2 − dz² is −0.25, with z along the axis of Vzz; Ru3's d orbitals hold 7.31 electrons, and dxy + dx²−y² − (dxz + dyz)/2 − dz² is −0.25, with z along the axis of Vzz. These counts move charge from anions to cations, so they compare only between sites with like neighbours, and to about 0.03 electron. A positive imbalance makes Vzz more positive, but uneven p orbitals, which aren't counted, often outweigh it."]}, "run_times": {"this_property": ["r²SCAN single point with electric field gradients (10 atoms, 2,700 k-points): 28 s on 16 vCPUs (AMD EPYC).", "r²SCAN single point with electric field gradients (10 atoms, 1,280 k-points): 46 s on 4 vCPUs (AMD EPYC).", "r²SCAN single point (10 atoms, 588 k-points): 29 s on 4 vCPUs (AMD EPYC).", "Together these used 12 vCPU-minutes."]}}